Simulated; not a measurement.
{"formula": "ScCo2Ni4", "space_group": "I4/mmm", "property": "magnetic ground state among collinear orders", "method": {"name": "r²SCAN", "program": "dft", "known_error": "On metals of V to Ni other than oxides and halides in our tests, it told rightly whether a magnet has a net moment or is an antiferromagnet in 82 of 96, made strong magnets' net moments 14% too large on average, and gave moments to 13 of 22 that have no magnetic order. Its competing phases and elements may have used any of our builds. Put on one zero, their energies agreed within 0.13 meV per atom in nine of ten, but about one magnetic run in fifty ended in another state."}, "notes": ["The moments are spins alone, and a site's is that within a sphere whose radius is about 0.4 of its atom's shortest bond.", "Moments that are too large can reverse the polarisation's sign, as they do in iron.", "r²SCAN puts the magnetic metals Cr, Fe and Co too low in energy beside many of their compounds, so one that has been made can seem unstable, most of all where that element is among its competing phases.", "In our tests r²SCAN made most magnetic metals' net moments too large, a few by over half. A weak moment can be several times too large, and even a large one may not be real."], "caution": "Some of these results are doubtful; see the notes after them.", "values": {"magnetic_order": "ferromagnetic", "kind_of_order_is_decided_in_this_method": true, "net_moment_μB_per_formula_unit": 5.33, "magnetisation_T": 0.73, "site_moments_μB": {"Sc": -0.16, "Co": 1.98, "Ni": 0.54}, "spin_polarisation_at_fermi_level_percent": -75, "list_of_orders": [{"order": "parallel spins", "energy_meV_per_magnetic_atom": 0}, {"order": "spins opposed in none of the Co–Co pairs at 2.31 Å and 1/4 at 4.27 Å", "energy_meV_per_magnetic_atom": 22}, {"order": "spins opposed in none of the Co–Co pairs at 2.31 Å and half at 4.27 Å", "energy_meV_per_magnetic_atom": 42}, {"order": "spins opposed in none of the Co–Co pairs at 2.31 Å and all at 4.27 Å", "energy_meV_per_magnetic_atom": 56}, {"order": "spins opposed in all of the Co–Co pairs at 2.31 Å and none at 4.27 Å", "energy_meV_per_magnetic_atom": 127}]}, "structure": {"cell": {"a": 6.042, "c": 4.628}, "sites": [["Sc", "2a", 0, 0, 0], ["Co", "4d", 0, 0.5, 0.25], ["Ni", "8h", 0.3029, 0.3029, 0]], "relaxed_in": "r²SCAN", "starting_structure": "a calculated one from the Alexandria database"}, "ground_state": {"method": "r²SCAN", "program": "dft", "energy_above_hull_meV_per_atom": 76}, "notes_on_the_results": {"notes": ["By their coarse meshes of k-points, the list's energies can be several meV off.", "The polarisation is averaged over about 0.1 eV, and is negative since it favours the minority spin.", "This is the lowest state found from 13 collinear starts. The list's distances and energies, per Co or Ni atom, are from rougher runs with fewer k-points, on the structure relaxed from parallel spins. With the two compared states relaxed and with the full k-points, the best other state of short period (spins opposed in none of the pairs at 2.31 Å and half at 4.27 Å) lies 41 meV per Co or Ni atom higher. An order that turns over less often, as with two layers up and two down, or unevenly, as with one spin in four, lies closer to parallel spins, at +22 meV per Co or Ni atom in the rougher runs, but isn't counted as the best other state. The list leaves out further states, from +59 up."]}}